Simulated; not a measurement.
{"formula": "Cu2Zn0.25Fe0.75SnS4", "space_group": "I-42m", "property": "random alloy", "of": {"alloy": "Cu2Zn1-xFexSnS4", "x": 0.75}, "method": {"name": "r²SCAN on a special quasirandom cell of 128 atoms, at 0 K and without the entropy of mixing; the gap is HSE06's without spin–orbit coupling, from that cell's highest filled level to its lowest empty one", "program": "The DFT code, and icet 4.0 for the arrangement", "known_error": "We have no test on such alloys, and in our tests on seven alloys with a gap and no moments, whose interaction parameters were between 0 and 0.25 eV, those lay 0.03 eV from measured or fitted values on average, usually above."}, "notes": ["In our tests two codes' mixing energies differed by up to 1.3 meV per atom, which here would be 0.06 eV in the interaction parameter.", "Without a U, r²SCAN's gap in a compound with moments on an open d shell can be several times too narrow, or missing.", "r²SCAN can choose the wrong magnetic order for an end member, or give one to a crystal that really has none.", "The cell holds only 4 Zn atoms, so it is a rough stand-in for a random alloy.", "The distances are means over each shared site's 4 nearest atoms."], "structure": {"cell": {"a": 5.432, "c": 10.691}, "sites": [["Cu", "4d", 0, 0.5, 0.25], [{"Zn": 0.25, "Fe": 0.75}, "2a", 0, 0, 0], ["Sn", "2b", 0, 0, 0.5], ["S", "8i", 0.2394, 0.2394, 0.1323]], "relaxed_in": "r²SCAN", "starting_structure": "one between the relaxed Cu2ZnSnS4 and Cu2FeSnS4, both begun in the structure of Cu2ZnSnS4, which is a calculated one from the Materials Project"}, "values": {"band_gap_eV": null, "mixing_energy_meV_per_atom": -0.3, "interaction_parameter_eV_per_shared_site": -0.014, "formation_energy_eV_per_atom": -0.5, "net_spin_moment_μB_per_atom": 0.0, "mean_sizes_of_spin_moments_in_atomic_spheres_μB": {"Fe": 3.22}, "density_g_per_cm3": 4.55, "volume_Å3_per_atom": 19.72, "volume_above_vegards_law_percent": -0.1, "mean_nearest_neighbour_distances_Å": {"Zn–S": 2.34, "Fe–S": 2.31}}, "ground_state": {"method": "r²SCAN", "program": "dft", "energy_above_hull_meV_per_atom": 16}, "notes_on_the_results": {"notes": ["Its gap in HSE06 has no value. The magnetic cell is over our size limit for HSE06, of about 1370 valence electrons.", "Among measured and predicted phases the hull is of Cu3SnS4 (I-42m), CuFeS2 (I-42d), SnS (Pnma) and ZnS (F-43m), and lies 16 meV per atom below the end members in this structure, from which the mixing energy is taken.", "The cell's spins were started in the antiferromagnetic order that was found for Cu2FeSnS4. No other start was tried, so a lower state may exist, and a real alloy's spins may be disordered. The mixing energy is taken from each end member's own lowest state, which for Cu2ZnSnS4 has no moments.", "The structure is the supercell's average, in Cu2ZnSnS4's symmetry, and the atoms lie up to 0.03 Å from its sites. A learned potential took the relaxation's first steps, and DFT finished it.", "The formation energy is relative to fcc Cu, ferromagnetic bcc Fe, hcp Zn, grey Sn and orthorhombic S₈."]}, "run_times": {"this_property": ["r²SCAN single point, 6 runs (8 atoms): from 3 s (75 k-points, light settings) to 6 s (256 k-points) on 4 vCPUs (AMD EPYC), summing to 28 s.", "r²SCAN relaxation (8 atoms, 147 k-points, 4 steps): 6 s on 4 vCPUs (AMD EPYC).", "r²SCAN single point with band energies, 3 runs (8 atoms, 147 k-points): from 9 s (bands at 3 k-points) to 17 s (bands at 90 k-points) on 4 vCPUs (AMD EPYC), summing to 35 s.", "r²SCAN+SOC single point with band energies (8 atoms, 75 k-points, bands at 8 k-points): 11 s on 4 vCPUs (AMD EPYC).", "r²SCAN+SOC single point with band energies (8 atoms, 75 k-points, with a search for the band edges over many further k-points): 10 s on 16 vCPUs (AMD EPYC).", "The learned potential PET-OMat, first guess at the structure, which DFT may not use (8 atoms): 10 s on 4 vCPUs (AMD EPYC).", "r²SCAN single point, 9 runs: from 7 s (8 atoms, 75 k-points, light settings) to 33 s (16 atoms, 64 k-points, spin-polarised, light settings) on 4 vCPUs (Intel Xeon), summing to 2.7 min.", "r²SCAN single point, 3 runs (spin-polarised): from 16 s (16 atoms, 64 k-points, light settings) to 10 min (128 atoms, 3×3×3 k-mesh) on 16 vCPUs (Intel Xeon), summing to 11 min.", "r²SCAN relaxation (8 atoms, 147 k-points, spin-polarised, 5 steps): 22 s on 4 vCPUs (Intel Xeon).", "r²SCAN relaxation (128 atoms, 12 k-points, spin-polarised, 5 steps): 10 min on 16 vCPUs (Intel Xeon).", "r²SCAN single point with band energies, 4 runs (spin-polarised): from 36 s (16 atoms, 128 k-points, bands at 15 k-points) to 44 min (128 atoms, 3×3×3 k-mesh, bands at 32 k-points) on 16 vCPUs (Intel Xeon), summing to 75 min.", "The learned potential PET-OMat, relaxations of the shaken end members, with the choice of their supercell (128 atoms): 32 s on 4 vCPUs (AMD EPYC).", "icet and the learned potential PET-OMat, search for a special quasirandom structure, and its relaxation to start DFT from (128 atoms): 29 s on 4 vCPUs (AMD EPYC).", "Together these used 26 vCPU-hours.", "Of these, the runs added for a random alloy's supercell (methods run: r²SCAN, a learned potential) used 26 vCPU-hours.", "A calculation may also rest on runs that weren't added for it.", "Its runs, timed or not, include those on its pure end members."]}}